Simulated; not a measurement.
{"formula": "K2Ga3", "space_group": "I4/mmm", "property": "vacancy", "of": {"defect": "Ga vacancy", "site": ["Ga", "4e", 0, 0, 0.1387], "charge": 0}, "method": {"name": "r²SCAN supercell, relaxed in a fixed cell", "program": "dft", "known_error": "In 25 pure metals the vacancy's energy was 0.3 eV from the measured one on average and up to 1.1 eV off, and five vacancies other than O's in compounds with a gap were 0.2 to 1.1 eV too low; no alloy or metallic compound was checked, and of magnetic compounds only two oxides, whose O vacancies were 0.3 and 0.9 eV too high."}, "notes": ["It is in a supercell of 60 atoms that repeats every 12.1 Å.", "In the compound the chemical potential of Ga is at most its element's, and wherever it is lower, the vacancy costs less by as much.", "This functional tends to spread holes that may really be localised, with a distortion and a deep level, and no starting structure was made to localise a single one.", "Only the neutral defect was calculated, though in a crystal with a gap a charged one may cost less.", "An element's sites are numbered in the order in which the structure lists them."], "caution": "Some of these results are doubtful; see the notes after them.", "values": {"formation_energy_with_its_atom_put_in_its_element_eV": 1.44, "the_same_with_no_atom_moved_eV": 1.68, "element_as": "α-Ga (space group Cmce)", "change_of_net_moment_muB": null}, "structure": {"cell": {"a": 6.1, "c": 14.677}, "sites": [["K", "4d", 0, 0.5, 0.25], ["K", "4e", 0, 0, 0.3907], ["Ga", "4e", 0, 0, 0.1387], ["Ga", "8i", 0.2943, 0, 0]], "relaxed_in": "r²SCAN", "starting_structure": "a calculated one from the Materials Project"}, "ground_state": {"method": "r²SCAN", "program": "dft", "energy_above_hull_meV_per_atom": 0, "magnetic_order": "none"}, "notes_on_the_results": {"notes": ["Of the sites that DFT relaxed, the cheapest is Ga1.", "Relaxing moves the nearest atoms: 4 Ga by up to 0.37 Å inwards.", "It has no moment in this cell, where both spins share an odd number of electrons equally, though a lone vacancy would have at least one unpaired. The crystal's gap in r²SCAN is 0.54 eV, and the vacancy leaves 1.0 holes in the valence band or near it. Electrons or holes crowd the band of so small a cell, and an estimate of that, 0.03 eV, has been taken off the energy.", "A learned potential (PET-OMat) gave DFT its first guesses, and found no other low minimum by pushing the atoms around this vacancy. From the undistorted crystal, DFT reached the same energy. Also relaxed: Ga2 from the undistorted crystal, 0.32 eV higher (its largest move is Ga's 0.86 Å and its shortest new contact is Ga–Ga at 3.12 Å).", "The remaining notes are on the crystal's structure and ground state.", "At its size, the gap in r²SCAN is typically 20 to 40% too narrow, by our tests, and can be under half the real one."]}, "run_times": {"this_property": ["The learned potential PET-OMat, relaxations of a supercell with a vacancy (59 atoms, 2 defect positions): 75 s on 16 vCPUs (AMD EPYC).", "r²SCAN relaxation in a fixed cell, 6 runs (8 k-points): from 48 s (59 atoms, 4 steps) to 2.6 min (59 atoms, 10 steps) on 16 vCPUs (Intel Xeon), summing to 9.6 min.", "r²SCAN single point, 11 runs (59 atoms): from 53 s (8 k-points) to 3.1 min (8 k-points, spin-polarised) on 16 vCPUs (Intel Xeon), summing to 19 min.", "r²SCAN single point, 2 runs (10 atoms): 17 s (48 k-points) and 26 s (162 k-points) on 4 vCPUs.", "Together these used 8.1 vCPU-hours.", "Its runs, timed or not, include those on the perfect crystal, but not any shared ones behind its element's energy."]}}